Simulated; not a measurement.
{"material": "amorphous As₃₁Ge₁₂Sb₉Se₄₈", "nominal_atomic_percent": {"As": 31.0, "Ge": 12.0, "Sb": 9.0, "Se": 48.0}, "how_its_cells_were_made": "A learned potential (a NEP) cooled 6 melts of about 100 atoms (starting temperature 1200 K) at 0.7 K/ps, under 0.3 GPa, and another, PET-MAD, annealed them. VASP, in r²SCAN+rVV10 without spin, then relaxed each glass's atoms and volume at 0 K. The melts were cooled under a load, which was chosen to bring six trial glasses near their measured densities. So fast a quench leaves more disorder than a real glass has, and the composition may really crystallise or unmix.", "cell": "Number 3 of 6. One cell's values scatter about the glass's.", "atoms_in_the_cell": {"As": 31, "Ge": 12, "Sb": 9, "Se": 48}, "structure": {"method": "A learned potential's quench, last relaxed in r²SCAN+rVV10 by our DFT code.", "cubic_cell_side_angstrom": 14.216, "positions_angstrom": {"As": [[1.27, 11.18, 9.94], [9.72, 6.4, 1.0], [1.9, 4.3, 6.2], [3.74, 6.6, 12.53], [1.86, 8.82, 10.17], [1.53, 4.38, 10.94], [10.31, 9.81, 9.21], [12.63, 2.72, 5.6], [8.29, 1.63, 0.67], [5.87, 7.83, 12.12], [13.98, 3.84, 7.41], [6.36, 3.23, 0.49], [3.35, 10.77, 3.17], [4.93, 10.69, 10.63], [4.71, 9.87, 12.9], [2.5, 8.77, 12.55], [1.52, 12.28, 3.92], [14.06, 0.86, 4.66], [12.31, 8.38, 9.52], [6.46, 12.23, 2.0], [7.3, 1.64, 8.31], [11.44, 6.1, 10.21], [7.3, 11.67, 10.61], [6.41, 6.89, 0.15], [8.73, 11.41, 2.63], [4.57, 2.12, 4.65], [3.68, 3.75, 7.85], [3.32, 5.73, 1.19], [9.06, 7.95, 8.08], [2.11, 6.66, 6.9], [0.83, 12.4, 1.54]], "Ge": [[8.81, 4.74, 2.63], [3.88, 1.45, 6.94], [11.54, 5.88, 4.31], [6.81, 0.46, 2.27], [11.64, 12.92, 4.04], [14.17, 10.48, 4.43], [8.23, 4.58, 9.67], [0.5, 1.77, 8.4], [0.15, 7.76, 5.93], [9.22, 0.01, 11.09], [1.1, 0.48, 0.65], [10.01, 11.23, 13.09]], "Sb": [[4.23, 8.57, 8.82], [9.78, 8.99, 5.67], [6.49, 11.08, 6.62], [0.66, 14.03, 11.61], [11.67, 2.96, 10.14], [3.5, 7.36, 4.66], [13.24, 8.7, 12.03], [0.16, 4.06, 0.3], [5.85, 4.1, 6.28]], "Se": [[13.39, 0.84, 13.46], [6.9, 2.7, 10.43], [1.05, 6.49, 0.74], [12.21, 6.8, 6.42], [2.23, 3.56, 13.08], [8.09, 8.19, 1.26], [12.67, 0.73, 9.14], [0.02, 9.99, 6.76], [3.67, 5.44, 10.4], [12.61, 0.42, 2.73], [6.73, 1.07, 4.59], [10.15, 1.99, 12.01], [6.46, 4.46, 2.59], [9.93, 3.58, 8.27], [9.29, 13.15, 4.22], [9.7, 12.7, 0.73], [11.38, 9.43, 13.76], [5.37, 0.16, 8.33], [4.56, 7.81, 1.45], [9.3, 5.94, 11.36], [7.13, 13.64, 12.06], [2.04, 2.14, 10.17], [8.12, 10.05, 12.21], [4.94, 1.4, 1.12], [12.06, 10.71, 3.36], [1.43, 2.44, 2.03], [2.8, 5.15, 3.5], [9.35, 5.22, 4.9], [12.82, 6.07, 12.18], [3.95, 10.27, 6.86], [0.39, 8.26, 3.6], [10.47, 11.06, 7.12], [6.72, 5.85, 8.5], [11.54, 7.23, 2.32], [0.28, 11.43, 12.13], [10.98, 12.61, 11.43], [5.81, 6.56, 5.43], [8.98, 14.11, 8.74], [3.1, 11.76, 0.96], [5.05, 12.33, 3.98], [7.14, 9.32, 8.54], [1.79, 0.19, 7.14], [12.85, 13.41, 6.01], [13.09, 4.19, 3.75], [3.39, 12.41, 10.12], [7.38, 9.56, 4.75], [2.73, 14.16, 13.18], [9.94, 2.73, 1.96]]}}, "density": {"method": "The volume that VASP's r²SCAN+rVV10 gave after the learned potential's quench.", "known_error": "It was about 4% under the measured density in 32 chalcogenide glasses and films.", "g_per_cm3": 4.67}, "thermal_conductivity": {"method": "Calculated by the harmonic theory of Allen and Feldman, in r²SCAN+rVV10 without spin, by our plane-wave PAW DFT code. That relaxed the cell's atoms again at its volume, to 0.003 eV/Å, and found its force constants by perturbation theory, at 300 eV and Γ. They were interpolated to 4×4×4 wavevectors, with the long-ranged forces of the Born charges. A mode's diffusivity sums its couplings to the others by the heat flux, and we gave that sum's delta function a Gaussian's standard deviation of 0.4 meV, which is four spacings of the lower half of the modes. The modes have Bose–Einstein statistics, and the structure is frozen at every temperature. Anharmonicity, the long free paths of sound waves, any electrons' heat and a film's interfaces are left out.", "known_error": "It usually reads low, and it failed its check on changes. For about 35 chalcogenide glasses and films at room temperature, it gave a median of about 0.75 of the measured value, and 0.6 to 1.15 for eight in ten. Most bulk selenides read about 0.7, as did Ge₂Sb₂Te₅, the best-measured film, while one laboratory's films and two Te-rich glasses mostly read high. It followed the changes among bulk Ge–Ga–Se glasses, but among like tellurides it did worse than assuming none. Other temperatures are unchecked, and many such glasses soften or crystallise below 600 K.", "at_300_k_w_per_m_k": 0.157, "along_x_y_and_z_at_300_k_w_per_m_k": [0.167, 0.176, 0.127], "by_temperature_w_per_m_k": {"100 K": 0.141, "150 K": 0.15, "200 K": 0.154, "250 K": 0.156, "300 K": 0.157, "400 K": 0.158, "500 K": 0.159, "600 K": 0.159}}, "dielectric_response": {"method": "Perturbation theory in r²SCAN+rVV10 by our DFT code, on one shifted k-point, with the ions' part from the harmonic modes at Γ. One soft mode can dominate that part in a cell.", "known_error": "These weren't checked against measurements, and defect levels in a quenched cell's gap can inflate them. In 99 chalcogenide cells the electronic constant was a median 6% above that of a method in VASP, and the static one 9%. In this cell, the program warned that the k-points may be too few for this response.", "electronic_dielectric_constant": 9.63, "static_dielectric_constant": 14.2, "mean_born_charges_e": {"As": 0.55, "Ge": 2.41, "Sb": 2.79, "Se": -1.48}}, "run_times": ["r²SCAN+rVV10 relaxation, perturbation theory with a field and Allen–Feldman sums in our DFT code (100 atoms): 1,284 s on 16 vCPUs (AMD EPYC)."]}